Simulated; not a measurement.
{"formula": "CsPb(CO3)2", "space_group": "C2/c", "property": "band gap", "method": {"name": "HSE06, without phonons or spin–orbit coupling, but for the values that name the coupling", "program": "dft", "known_error": "In our tests HSE06 closed several narrow gaps, of up to 0.3 eV, and an optical one of 0.75 eV. A zero can also be false where the real crystal has a lower symmetry."}, "notes": ["The calculation keeps the crystal's symmetry, so it could miss a gap that needs orbitals or charges to order, or atoms to pair."], "structure": {"cell": {"a": 9.394, "b": 10.004, "c": 7.766, "beta": 117.53}, "sites": [["Cs", "4e", 0, 0.1079, 0.25], ["Pb", "4e", 0, 0.6445, 0.25], ["C", "8f", 0.2175, 0.3956, 0.2345], ["O", "8f", 0.0863, 0.3573, 0.0938], ["O", "8f", 0.1481, 0.1659, 0.7048], ["O", "8f", 0.2232, 0.5023, 0.333]], "relaxed_in": "r²SCAN", "starting_structure": "a calculated one from the Alexandria database"}, "values": {"band_gap_eV": 0.0, "band_gap_with_spin_orbit_eV": 0.0}, "ground_state": {"method": "r²SCAN", "program": "dft", "energy_above_hull_meV_per_atom": 53, "band_gap_eV": 0.0, "band_gap_with_spin_orbit_eV": 0.0, "magnetic_order": "none"}, "notes_on_the_results": {"notes": ["When HSE06 is made self-consistent with spin–orbit coupling, there is still no gap."]}, "run_times": {"this_property": ["HSE06 single point with band energies (20 atoms, 45 k-points, bands at 8 k-points): 17 s on 16 vCPUs (AMD EPYC).", "r²SCAN+SOC single point with band energies (20 atoms, 100 k-points, with a search for the band edges over many further k-points): 34 s on 16 vCPUs (Intel Xeon).", "HSE06+SOC single point with band energies (20 atoms, 45 k-points, bands at 2 k-points): 3.1 min on 32 vCPUs (Intel Xeon).", "Together these used 1.9 vCPU-hours."]}}